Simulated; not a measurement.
{"formula": "Ba2YSbO6", "space_group": "Fm-3m", "property": "Mössbauer parameters", "of": {"nucleus": "121Sb"}, "method": {"name": "r²SCAN", "program": "dft", "known_error": "In our tests its isomer shifts missed 16 measured ones by 0.5 mm/s on average, and its quadrupole couplings missed 83 measured ones of various elements, three of them Sb's, by 10% in the median."}, "notes": ["The parameters are for atoms at rest. Velocities are for the γ ray of 37.13 keV.", "The isomer shift is against InSb, from the density at the nucleus by a straight line that is fitted to the measured shifts of 16 sites. In our tests that line put InSb itself at +0.47 mm/s, and not at zero. How well it ranks similar crystals hasn't been tested.", "The values leave out spin–orbit coupling.", "The remaining notes are on the crystal's structure and ground state.", "The gap in r²SCAN is typically 20 to 30% too narrow, by our tests."], "values": {"sites": {"Sb": {"isomer_shift_mm_per_s": 8.43, "quadrupole_coupling_mm_per_s": 0}}}, "structure": {"cell": {"a": 8.434}, "sites": [["Ba", "8c", 0.25, 0.25, 0.25], ["Y", "4a", 0, 0, 0], ["Sb", "4b", 0.5, 0.5, 0.5], ["O", "24e", 0.2639, 0, 0]], "relaxed_in": "r²SCAN", "starting_structure": "a guess, made by putting other elements into a known structure and scaling its cell"}, "ground_state": {"method": "r²SCAN", "program": "dft", "energy_above_hull_meV_per_atom": 0, "magnetic_order": "none"}, "notes_on_the_results": {"notes": ["By Löwdin's projections, Sb's valence shell holds 0.94 s and 1.80 p electrons. These counts move charge from anions to cations, so they compare only between sites with like neighbours, and to about 0.03 electron. In a few test crystals an s electron was worth about −19 mm/s of shift, and a p electron +1.", "The remaining notes are on the crystal's structure and ground state.", "The crystal's relaxation began in space group R-3 with 10 atoms in the primitive cell, and ended within 0.03 Å of the higher symmetry of space group Fm-3m."]}, "run_times": {"this_property": ["r²SCAN single point with electric field gradients (10 atoms, 320 k-points): 16 s on 4 vCPUs (Intel Xeon).", "r²SCAN single point (10 atoms, 320 k-points): 23 s on 4 vCPUs (Intel Xeon).", "Together these used 2.6 vCPU-minutes."]}}